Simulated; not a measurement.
{"formula": "YSc2Ni", "space_group": "Immm", "property": "Bader charges", "method": {"name": "r²SCAN, with Bader's analysis of the density", "program": "our DFT code", "known_error": "In our tests on over 100 crystals, our DFT code's and VASP's mean charges of an element differed by 0.01 e in the median, and by about 0.3 e at most, in perchlorates, where our DFT code's match a calculation with all the electrons."}, "notes": ["A Bader charge is not an oxidation state: in a salt it's usually smaller, and in an alloy it also counts how the atoms share the space.", "Our own script averages the atoms' charges, and gives any maximum of the density on a bond between two like atoms of a non-metal or metalloid to those atoms.", "Electrons between the atoms, as in an electride, count as an atom's unless the density has a maximum there."], "caution": "Some of these results are doubtful; see the notes after them.", "structure": {"cell": {"a": 3.361, "b": 5.045, "c": 10.445}, "sites": [["Y", "2a", 0, 0, 0], ["Sc", "4j", 0.5, 0, 0.3042], ["Ni", "2c", 0.5, 0.5, 0]], "relaxed_in": "r²SCAN", "starting_structure": "a calculated one from the Alexandria database"}, "values": {"mean_charges_e": {"Y": null, "Sc": null, "Ni": -2.44}, "mean_basin_volumes_Å3": {"Y": 19.6, "Sc": 17.2, "Ni": 30.2}, "electrons_outside_the_atoms_per_formula_unit": null}, "ground_state": {"method": "r²SCAN", "program": "our DFT code", "energy_above_hull_meV_per_atom": 82, "magnetic_order": "none"}, "notes_on_the_results": {"notes": ["The density has maxima away from the nuclei, whose 0.51 electrons per formula unit belong to no atom.", "Some are so faint that a small change of the density could remove them. Y has +1.20 e with them and about +1.10 without and Sc has +0.87 e with them and about +0.67 without, so these charges are not settled.", "The basins leave out 5% of the cell, where the density is under 0.001 electrons per bohr³ or belongs to no atom.", "The remaining notes are on the crystal's structure and ground state.", "Another structure of this formula, one from Alexandria in space group Pnma, lies 59 meV per atom below the crystal."]}, "run_times": {"this_property": ["Our DFT code, r²SCAN single point with Bader charges (4 atoms, 2,560 k-points): 85 s on 4 vCPUs (Intel Xeon)."]}}